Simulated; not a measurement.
{"series": "The residual resistivity of HfN (rock salt) with Cu on sites of Hf", "what_changes": "their number", "about": "These values are gathered from the members' own records, and the series may have further members that aren't given here. A pair of members is compared in the methods that have both. The methods disagree on it if two put it in opposite orders, each by more than any stated margin, and it's otherwise too close to tell if one is within that margin. Signs are counted likewise. A percentage is null where the mean size is within the margin. Agreement between methods doesn't show that they're right.", "quantities": [{"quantity": "the residual resistivity, in µΩ·cm", "methods_and_checks": ["The Kubo–Greenwood formula on plane-wave DFT in VASP, with our own extrapolation from an added scattering rate η to none, in three random supercells of about 200 sites, with their atoms at rest after relaxations by a learned potential and then PBEsol. The cells' scatter leaves a value unsure by several per cent or more, in all the methods alike, so close members' order is unsure. We didn't calculate whether a crystal would hold so much disorder. We compared about 680 of our results with about 3 defects for each 100 sites, in PBEsol, with the dilute limit by another method and program, which they needn't match exactly. In hosts with ample carriers, about 530 defects with no spin gave a median of 0.99 times that limit, with four fifths between 0.78 and 1.22 times, and all between 0.3 and 2.5. Another 70 weak scatterers, whose limit is under 5 µΩ·cm, gave 0.8 to 2.3 times, and 34 that were run with spin 0.2 to 1.9. In semimetals and other hosts with few carriers, 46 gave 0.1 to 3.3 times. That leaves out the cases that we call unresolved and ten whose guests lay in another place, and no larger amount was compared. The functionals share these errors, so their spread is no bound on them. This method narrowly passed its lab check on crystals. r²SCAN (or PBEsol, for three with moments) was off by a factor of 1.32 on average, where our limit for passing is 1.35, against the measured residual resistivities of 21 crystals with 2 to 26% of vacancies or solutes. It gave 0.6 to 1.3 times the measured value, but 3.5 times for one nitride whose perfect crystal is unstable. It put in the right order all ten pairs that differ only in amount, and whose measured values differ by over 20%. None had interstitials or exchanged atoms, and none was of NiAl, TiN, Ru, Mo, Rh or Ir."], "members": [{"member": "2.9 for each 100 of all its sites, which is 6% of its Hf sites", "note": "In PBEsol and LDA the cells differ so much that the value is over 15% unsure.", "r²SCAN": 15.1, "PBEsol": 14.6, "LDA": 14.6}, {"member": "12.0 for each 100 of all its sites, which is 24% of its Hf sites", "note": "In PBEsol and LDA the cells differ so much that the value is over 15% unsure. In r²SCAN the cells have so few levels near the Fermi level that the extrapolation is doubtful. In the relaxation up to 11% of a cell's atoms on sites moved by over 0.6 Å, so the lattice has partly rebuilt itself, and the name says only how it began. A relaxation stopped early, with forces of up to 0.11 eV/Å and pressures of up to 0.1 GPa.", "r²SCAN": 220.0, "PBEsol": 208.0, "LDA": 208.0}], "agreement": {"margin": 2.0, "all methods": {"on_each_member's_sign": {"agree": 2, "disagree": 0}, "on_each_pair's_order": {"agree": 1, "disagree": 0}}, "PBEsol against r²SCAN": {"on_each_member's_sign": {"agree": 2, "disagree": 0}, "on_each_pair's_order": {"agree": 1, "disagree": 0}, "mean_difference": -6.25, "mean_absolute_difference_as_percent_of_the_mean_size": 5.3, "mean_absolute_difference_in_changes_between_members_as_percent_of_their_mean_size": 5.6}, "LDA against r²SCAN": {"on_each_member's_sign": {"agree": 2, "disagree": 0}, "on_each_pair's_order": {"agree": 1, "disagree": 0}, "mean_difference": -6.25, "mean_absolute_difference_as_percent_of_the_mean_size": 5.3, "mean_absolute_difference_in_changes_between_members_as_percent_of_their_mean_size": 5.6}}}]}